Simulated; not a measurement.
{"formula": "La2RhGa2", "space_group": "C2/m", "property": "relaxed structure and formation energy", "method": {"name": "r²SCAN", "program": "dft", "known_error": "On alloys and other crystals with few anions or none in our tests, it missed measured formation enthalpies by 0.05 eV per atom and volumes by 1.5% on average. Its competing phases and elements may have used any of our builds. Put on one zero, their energies agreed within 0.13 meV per atom in nine of ten, but about one magnetic run in fifty ended in another state."}, "notes": ["A learned potential took the relaxation's first steps, and DFT finished it. No distortion of lower symmetry was looked for, except any that an order of spins or orbitals brings, so the crystal may be unstable against one.", "The hull is built from a list of measured and predicted phases of these elements, in the same method. Most of those were relaxed by a learned potential and then loosely by DFT, which in a few left the potential's cell as it was.", "In our tests the cohesive energies of 22 transition metals missed by 0.4 eV per atom on average, and a compound carries its elements' errors in proportion.", "The states at the Fermi level are averaged over about 0.1 eV.", "A label such as La1 counts that element's sites, in the structure's order.", "The formation energy is relative to double hcp La, fcc Rh and α-Ga.", "Our list of phases has no other structure of this formula, so none was compared."], "structure": {"cell": {"a": 10.837, "b": 4.594, "c": 10.594, "beta": 117.21}, "sites": [["La", "4i", 0.0812, 0, 0.3835], ["La", "4i", 0.3255, 0, 0.8223], ["Rh", "4i", 0.3459, 0, 0.1166], ["Ga", "4i", 0.091, 0, 0.9409], ["Ga", "4i", 0.3805, 0, 0.3812]], "relaxed_in": "r²SCAN", "before_relaxation": {"source": "a calculated one from the Alexandria database", "space_group": "C2/m", "cell": {"a": 10.858, "b": 4.609, "c": 10.688, "beta": 117.62}, "sites": [["La", "4i", 0.0817, 0, 0.3879], ["La", "4i", 0.3257, 0, 0.8228], ["Rh", "4i", 0.348, 0, 0.1192], ["Ga", "4i", 0.0887, 0, 0.9383], ["Ga", "4i", 0.3779, 0, 0.3796]]}}, "values": {"formation_energy_eV_per_atom": -0.758, "energy_above_hull_meV_per_atom": 63, "cohesive_energy_eV_per_atom": 4.55, "band_gap_eV": 0.0, "states_at_fermi_level_per_eV_per_atom": 0.79, "unenhanced_sommerfeld_coefficient_mJ_per_K2_per_mol_of_atoms": 1.87, "density_g_per_cm3": 7.37, "volume_Å3_per_atom": 23.46, "magnetic_order": "none", "dimensions_of_bonding": 3, "is_polar": false, "nearest_neighbours_Å": {"Rh–Ga": 2.53, "La–Rh": 3.02, "La–Ga": 3.07}, "neighbours": {"La1": "6 Ga at 3.07 to 3.27 Å, 4 La (2 at 3.61, 1 at 3.63 and 1 at 3.92 Å) and 2 Rh at 3.63 Å", "La2": "4 Rh (1 at 3.02, 2 at 3.20 and 1 at 3.31 Å), 7 Ga at 3.21 to 3.44 Å and 4 La (2 at 3.61, 1 at 3.92 and 1 at 3.93 Å)", "Rh": "4 Ga (1 at 2.53, 2 at 2.55 and 1 at 2.65 Å), 4 La (1 at 3.02, 2 at 3.20 and 1 at 3.31 Å) and 2 Rh at 3.32 Å", "Ga1": "3 Rh (1 at 2.53 and 2 at 2.55 Å), 1 Ga at 2.78 Å and 6 La at 3.07 to 3.44 Å", "Ga2": "1 Rh at 2.65 Å, 1 Ga at 2.66 Å (Rh–Ga–Ga 127°) and 7 La at 3.16 to 3.27 Å"}, "lowest_mixture_of_other_formulas": [{"formula": "La3Rh2Ga2", "space_group": "Pbcm", "share_of_atoms": 0.7, "formation_energy_eV_per_atom": -0.822, "structure_is_from": "the Materials Project"}, {"formula": "LaGa2", "space_group": "P6/mmm", "share_of_atoms": 0.3, "formation_energy_eV_per_atom": -0.819, "structure_is_from": "the Materials Project"}], "energy_above_that_mixture_meV_per_atom": 63}, "notes_on_the_results": {"notes": ["No lower state came from starting with parallel or opposed spins."]}, "run_times": {"relaxation_and_ground_state": ["The learned potential PET-MAD, first guess at the structure, which DFT may not use (10 atoms): 14 s on 4 vCPUs (Intel Xeon).", "r²SCAN single point, 4 runs (10 atoms): from 15 s (162 k-points, light settings) to 26 s (192 k-points, light settings) on 4 vCPUs (Intel Xeon), summing to 84 s.", "r²SCAN single point, 9 runs: from 8 s (10 atoms, 192 k-points, spin-polarised, light settings) to 2.0 min (20 atoms, 96 k-points, spin-polarised, light settings) on 16 vCPUs, summing to 5.3 min.", "r²SCAN relaxation (10 atoms, 192 k-points, 7 steps): 10 s on 16 vCPUs (AMD EPYC).", "r²SCAN single point with band energies (10 atoms, 240 k-points, bands at 278 k-points): 43 s on 16 vCPUs (Intel Xeon).", "Together these used 1.7 vCPU-hours."]}}